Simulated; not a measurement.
{"formula": "DyNi12B6", "space_group": "R-3m", "property": "relaxed structure and formation energy", "method": {"name": "r²SCAN", "program": "our DFT code", "known_error": "On compounds of trivalent lanthanides with 4f in the core in our tests, it missed measured volumes by 1.5% and five formation enthalpies by 0.1 eV per atom on average. Its competing phases and elements may have used any of our builds. Put on one zero, their energies agreed within 0.13 meV per atom in nine of ten, but about one magnetic run in fifty ended in another state."}, "notes": ["A learned potential took the relaxation's first steps, and DFT finished it. No distortion of lower symmetry was looked for, except any that an order of spins or orbitals brings, so the crystal may be unstable against one.", "The hull is built from a list of measured and predicted phases of these elements, in the same method. Most of those were relaxed by a learned potential and then loosely by DFT, which in a few left the potential's cell as it was.", "The states at the Fermi level are averaged over about 0.1 eV.", "A label such as Ni1 counts that element's sites, in the structure's order.", "Dy is calculated as trivalent, with its 4f electrons held in the core, so their moment and levels are left out. Its PAW file is pslibrary's, regenerated with an added f projector that was set by agreement with VASP.", "Holding 4f in the core leaves false steps in formation energy from one lanthanide to the next. The energy above the hull mostly cancels these steps. A frozen 4f shell overstates the lanthanides' contraction."], "values": {"formation_energy_eV_per_atom": -0.401, "energy_above_hull_meV_per_atom": 0, "band_gap_eV": 0.0, "states_at_fermi_level_per_eV_per_atom": 0.47, "unenhanced_sommerfeld_coefficient_mJ_per_K2_per_mol_of_atoms": 1.1, "density_g_per_cm3": 8.28, "volume_Å3_per_atom": 9.84, "magnetic_order_without_4f_moments": "none", "dimensions_of_bonding": 3, "is_polar": false, "nearest_neighbours_Å": {"Ni–B": 2.02, "Dy–Ni": 3.03}, "neighbours": {"Dy": "18 Ni (6 at 3.03 and 12 at 3.22 Å) and 6 B at 3.08 Å [6 more B at 3.65 Å]", "Ni1": "4 B (2 at 2.02 and 2 at 2.05 Å), 7 Ni (3 at 2.46, 2 at 2.51 and 2 at 2.54 Å) and 2 Dy at 3.22 Å", "Ni2": "3 B (2 at 2.07 and 1 at 2.08 Å), 9 Ni at 2.45 to 2.58 Å and 1 Dy at 3.03 Å", "B": "7 Ni at 2.02 to 2.08 Å and 1 Dy at 3.08 Å [BNi₇Dy square antiprism]"}, "lowest_mixture_of_other_formulas": [{"formula": "Dy3Ni19B10", "space_group": "C2/m", "share_of_atoms": 0.561, "formation_energy_eV_per_atom": -0.445, "structure_is_from": "the Materials Project"}, {"formula": "Ni2B", "space_group": "I4/mcm", "share_of_atoms": 0.368, "formation_energy_eV_per_atom": -0.288, "structure_is_from": "the Materials Project"}, {"formula": "Ni3B", "space_group": "Pnma", "share_of_atoms": 0.07, "formation_energy_eV_per_atom": -0.241, "structure_is_from": "the Materials Project"}], "energy_above_that_mixture_meV_per_atom": -28}, "structure": {"cell": {"a": 9.413, "c": 7.306}, "sites": [["Dy", "3a", 0, 0, 0], ["Ni", "18g", 0.3695, 0, 0.5], ["Ni", "18h", 0.0888, 0.9112, 0.3646], ["B", "18h", 0.1453, 0.8547, 0.6195]], "relaxed_in": "r²SCAN", "before_relaxation": {"source": "a calculated one from the Materials Project", "space_group": "R-3m", "cell": {"a": 9.482, "c": 7.392}, "sites": [["Dy", "3a", 0, 0, 0], ["Ni", "18g", 0.3695, 0, 0.5], ["Ni", "18h", 0.0886, 0.9114, 0.365], ["B", "18h", 0.1444, 0.8556, 0.6218]]}}, "notes_on_the_results": {"notes": ["The formation energy is relative to hcp Dy (taken without spin, though weak 5d moments would lower that metal by about 20 meV per atom in r²SCAN with 4f frozen), ferromagnetic fcc Ni and α-rhombohedral B.", "Another structure of this formula, one from the Materials Project in space group Cmc2_1, lies 2 meV per atom below the crystal, which counts as a tie, and has nearly the same volume.", "The relaxed crystal is itself among the listed phases, one from the Materials Project, and the Materials Project or the COD lists a sample in its space group.", "No lower state came from starting with parallel or opposed spins."]}, "run_times": {"relaxation_and_ground_state": ["The learned potential PET-OMat, first guess at the structure, which DFT may not use (19 atoms): 10 s on 4 vCPUs (AMD EPYC).", "Our DFT code, r²SCAN single point, 7 runs (19 atoms): from 11 s (176 k-points, light settings) to 41 s (176 k-points, spin-polarised, light settings) on 4 vCPUs (AMD EPYC), summing to 2.4 min.", "Our DFT code, r²SCAN single point, 5 runs: from 15 s (19 atoms, 540 k-points) to 25 s (19 atoms, 176 k-points, spin-polarised, light settings) on 16 vCPUs (AMD EPYC), summing to 94 s.", "Our DFT code, r²SCAN relaxation (19 atoms, 208 k-points, 5 steps): 14 s on 16 vCPUs (AMD EPYC).", "Our DFT code, r²SCAN single point with band energies (19 atoms, 275 k-points, bands at 164 k-points): 20 s on 16 vCPUs (AMD EPYC).", "Together these used 44 vCPU-minutes."]}}